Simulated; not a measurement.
{"formula": "Pd6Sb2P", "space_group": "P-62m", "property": "Bader charges", "method": {"name": "r²SCAN, with Bader's analysis of the density", "program": "our DFT code", "known_error": "In our tests on over 100 crystals, our DFT code's and VASP's mean charges of an element differed by 0.01 e in the median, and by about 0.3 e at most, in perchlorates, where our DFT code's match a calculation with all the electrons."}, "notes": ["A Bader charge is not an oxidation state: in a salt it's usually smaller, and in an alloy it also counts how the atoms share the space.", "Our own script averages the atoms' charges, and gives any maximum of the density on a bond between two like atoms of a non-metal or metalloid to those atoms.", "Electrons between the atoms, as in an electride, count as an atom's unless the density has a maximum there.", "The values leave out spin–orbit coupling."], "structure": {"cell": {"a": 6.888, "c": 3.633}, "sites": [["Pd", "3f", 0.2429, 0, 0], ["Pd", "3g", 0.621, 0, 0.5], ["Sb", "2c", "1/3", "2/3", 0], ["P", "1b", 0, 0, 0.5]], "relaxed_in": "r²SCAN", "starting_structure": "a calculated one from the Alexandria database"}, "values": {"mean_charges_e": {"Pd": -0.14, "Sb": 0.44, "P": -0.05}, "mean_basin_volumes_Å3": {"Pd": 16.5, "Sb": 18.6, "P": 13.0}}, "ground_state": {"method": "r²SCAN", "program": "our DFT code", "energy_above_hull_meV_per_atom": 56, "magnetic_order": "none"}, "run_times": {"this_property": ["Our DFT code, r²SCAN single point with Bader charges (9 atoms, 686 k-points): 31 s on 4 vCPUs (AMD EPYC)."]}}